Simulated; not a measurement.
{"title": "HF breaking the Si–Si back bond of (*Si)₂(*SiH)SiF, on Si(100)-(2×1), with one H on each dimer atom (doped with As)", "sort": "cleavage of a back bond", "process": "chemical etching, by neutral molecules or atoms in a vacuum, with no ions, light or solvent", "equation": "(*Si)₂(*SiH)SiF + HF(g) → (*Si)(*SiH)SiF₂ + *SiH", "notation": "A star marks an atom that is bound to the rest of the solid, a dot a dangling bond, and (g) one molecule or atom in the gas.", "surface": "Si(100)-(2×1), with one H on each dimer atom. As took the place of one Si atom below the surface, two bonds from the reacting atom. The cell is neutral. On the reacting Si atom, F took the place of H.", "molecules": ["HF, hydrogen fluoride"], "series": [{"series": "A molecule breaks one of a surface atom's bonds (the etchant: HF; the surface: Si(100)-(2×1), with one H on each dimer atom; the site: 1; the bond: to *Si (a back bond); the atom's end groups: F; the atom's bonds to the solid: 3; the dopant: As)", "what_changes": "the proton's relay", "here": "none"}, {"series": "A molecule breaks one of a surface atom's bonds (the etchant: HF; the proton's relay: none; the surface: Si(100)-(2×1), with one H on each dimer atom; the site: 1; the atom's end groups: F; the atom's bonds to the solid: 3; the dopant: As; the kind of bond: one to the solid)", "what_changes": "the bond", "here": "to *Si (a back bond)"}, {"series": "A molecule breaks one of a surface atom's bonds (the etchant: HF; the proton's relay: none; the surface: Si(100)-(2×1), with one H on each dimer atom; the site: 1; the bond: to *Si (a back bond); the atom's end groups: F; the atom's bonds to the solid: 3)", "what_changes": "the dopant", "here": "As"}], "method": {"slab": "The slab was cut from the bulk crystal, with 7 atomic layers and an H-capped back. The lowest 2 layers and their H are held. For this record DFT relaxed all but the 32 held atoms of the slab's 80 (Si₅₅AsH₂₃F), in a periodic cell of 10.87 by 10.87 Å at 90° (1.18 nm²) that is 25 Å high. The cell's sides and the held atoms' places were set beforehand, with our DFT code, another plane-wave PAW code.", "dft": "Plane-wave PAW DFT in VASP 6.6.1, with a cutoff of 500 eV, a 2×2 mesh of k-points shifted from Γ by 0.5 and 0.5 of a step, Gaussian smearing of 0.01 eV and a dipole correction. Each gas is one molecule in a box, at the same cutoff. The PAW datasets are VASP's As_GW, F_GW_new, H_GW and Si, whose projectors are applied in real space on slabs. Structures were converged on r²SCAN+rVV10's own forces, to 0.03 eV/Å unless a doubt says otherwise, by our optimiser, in which a learned potential only chooses the next point. Each energy is then a single point from a fresh start, with its total moment held at a whole number. Where a closed shell on a slab had orbitals that polarise easily, or a narrow gap, a start with opposed moments was tried too, and a triplet if that won, if the gap was narrow or, in r²SCAN+rVV10, if one atom had filled and empty levels close together. A molecule with a small gap was tried at other total moments. Other methods began from r²SCAN+rVV10's moments, and on a slab kept an open shell's total. The lowest state is given, and that search can miss a lower one. The values in HSE06-D3(BJ), rev-vdW-DF2 and RPBE are such single points on r²SCAN+rVV10's structures, and not those methods' own minima or saddles. RPBE has no dispersion term, so can put a state that dispersion binds, as it does a large adsorbed molecule, far too high. Short launches in RPBE start each run, seed its spins, and print the charges of r²SCAN+rVV10's orbitals, which they then hold still. Their energies and forces, of which VASP can warn, aren't used. HSE06's exact exchange is on VASP's coarser grid (PRECFOCK = Fast), which by an estimate puts about 1% of such cases off by 0.02 to 0.05 eV, or over 10% of a small value.", "search": "Paths were searched with the potential PET-MAD (PET-MAD-S 1.6, learned from r²SCAN without spin), with D3(BJ) added. From 2 choices of reacting atoms it relaxed 98 poses with the bonds half made, tried to climb from 4 of them to saddles, and drove the bonds from 10 other starts, and found 13 paths, repeats included. 4 of the lowest paths were then tried in DFT. The record gives one that runs downhill from the gas if there is one, and otherwise the lowest, preferring those without side reactions. Each saddle has a negative curvature in DFT, and was followed down on both sides. A lower path, or another reaction altogether, may exist. Any barrier between the gas and the path's start wasn't searched for in DFT. Beside those counts, a second search from 24 new starts, with another learned potential, offered DFT two further paths. The path that is given came from it. The lowest product was also sought by a second search, from new starts.", "zero_point_terms": "They are harmonic, from the vibrations of 12 atoms at and around the reacting bonds, with all the others held. DFT's are from central differences of 0.03 Å, which soften the turning of an X–H, so that a free H₂'s or HF's reads up to about 200i cm⁻¹. "}, "known_errors": ["Where 17 saddles from the same search were set against experiments, mostly for small molecules on silicon and metals, r²SCAN+rVV10's energy from the gas was off by 0.38 eV on average (70% of their mean size), and too low in 16. Against seven measured activation energies of eliminations from silanes, halodisilanes and germanes in the gas, r²SCAN+rVV10 with zero-point terms was off by 0.18 eV on average (8%), and missed our mark on the changes between like reactions (0.28 eV off, or about 100% of their mean size). On those molecules ωB97M-V (7%) and CCSD(T) (5%) met our marks. The highest step of one atom's removal didn't predict the measured activation energies of eight whole etches of Si and SiO₂, and missed our mark. Three of those, all by halogens or their atoms, had a stage for which no path to a stable product was found, and the other five were off by 0.8 eV on average (about 80%). These checks, and any counts of repeated searches, are from calculations in our DFT code, another code. The quickest 26 of 28 steps that were searched afresh in both codes had the same sort of outcome, though in one a search found only a part of the path. Their r²SCAN+rVV10 barriers and other energies differed by a mean 0.018 eV (under 2%), and by at most 0.05 eV but for two reaction energies (0.13 and 0.28 eV), whose searches probably found different products. The other 2 weren't compared.", "In a random 44 steps with a whole barrier, a harder search from another seed moved that by a mean 0.04 eV (3%), and lowered no highest saddle by over 0.05 eV, but in two it found only a barrier 0.3 or 0.5 eV (5 or 48%) higher. Of eight with a partial or stray path, it lowered one by 1.05 eV (75% of those barriers' mean). Of 11 with no barrier, it gave a saddle in one. ", "Energies are electronic ones, extrapolated to no smearing, with no zero-point, thermal or entropy terms and no spin–orbit coupling. They hold for this slab and coverage, and the slab's size wasn't varied for this case.", "One dopant atom in so small a slab is very heavy doping (about 2% of its Si atoms), with no depletion layer. Where its carrier leaves the band for the reacting site, the k-mesh is coarse: in our DFT code a finer one lowered two such barriers on B-doped Si by 0.09 eV (6%). "], "doubts": ["This is the flat monohydride, whereas a wafer that was last cleaned in HF is rougher and richer in H.", "Some of these results are doubtful; see the notes after them."], "reacting_bonds": {"mechanism_searched": "The reacting Si atom gains F, and the Si atom from which it parts gains H.", "site_and_mechanism": "directly", "bonds_to_form": ["Si49–F81", "Si48–H82"], "bonds_to_break": ["F81–H82", "Si49–Si48"]}, "outcome": "One saddle was found on the path.", "values": [{"quantity": "barrier", "definition": "The energy of the saddle less that of the path's start.", "eV": {"r²SCAN+rVV10": 1.59, "HSE06-D3(BJ)": 1.77, "rev-vdW-DF2": 1.53, "RPBE": 1.67}, "agreement": "The slab's 3 methods with dispersion span 0.24 eV, or 15% of r²SCAN+rVV10's value.", "zero_point_term_to_add_eV": {"r²SCAN+rVV10": -0.16}}, {"quantity": "saddle's energy from the gas", "definition": "The energy of the saddle less that of the reactants apart. It's negative where the saddle lies below the gas's level.", "eV": {"r²SCAN+rVV10": 1.2, "HSE06-D3(BJ)": 1.44, "rev-vdW-DF2": 1.18, "RPBE": 1.6}, "agreement": "The slab's 3 methods with dispersion agree on the sign, and span 0.26 eV, or 22% of r²SCAN+rVV10's value. RPBE, without dispersion, has the same sign as r²SCAN+rVV10.", "zero_point_term_to_add_eV": {"r²SCAN+rVV10": -0.09}}, {"quantity": "reverse barrier", "definition": "The energy of the saddle less that of the path's end.", "eV": {"r²SCAN+rVV10": 1.96, "HSE06-D3(BJ)": 1.97, "rev-vdW-DF2": 1.81, "RPBE": 1.84}, "agreement": "The slab's 3 methods with dispersion span 0.16 eV, or 8% of r²SCAN+rVV10's value.", "zero_point_term_to_add_eV": {"r²SCAN+rVV10": -0.11}}, {"quantity": "adsorption energy", "definition": "The energy of the path's start less that of the reactants apart. It's negative where the gas binds, before it reacts. Only places near the reacting sites were searched.", "eV": {"r²SCAN+rVV10": -0.39, "HSE06-D3(BJ)": -0.33, "rev-vdW-DF2": -0.36, "RPBE": -0.07}, "agreement": "The slab's 3 methods with dispersion agree on the sign, and span 0.06 eV, or 15% of r²SCAN+rVV10's value. RPBE, without dispersion, has the same sign as r²SCAN+rVV10.", "zero_point_term_to_add_eV": {"r²SCAN+rVV10": 0.07}}, {"quantity": "reaction energy", "definition": "The energy of the path's end less that of the reactants apart. It's negative where the step releases energy. The product is the minimum in which this path ends, and may not be the lowest.", "eV": {"r²SCAN+rVV10": -0.76, "HSE06-D3(BJ)": -0.52, "rev-vdW-DF2": -0.63, "RPBE": -0.25}, "agreement": "The slab's 3 methods with dispersion agree on the sign, and span 0.24 eV, or 32% of r²SCAN+rVV10's value. RPBE, without dispersion, has the same sign as r²SCAN+rVV10.", "zero_point_term_to_add_eV": {"r²SCAN+rVV10": 0.02}}, {"quantity": "reaction energy to the lowest product found", "definition": "The same equation's energy, to the lowest product of a separate search over sites and conformers, which a learned potential proposed and DFT relaxed. No path to that product was calculated. This case's series take this value. Its route or site: directly. In it Si41 is bonded to H82, Si34, Si50 and As37; Si49 is bonded to F81, F80, Si52 and Si48; F81 is bonded to Si49; H82 is bonded to Si41.", "eV": {"r²SCAN+rVV10": -0.82, "HSE06-D3(BJ)": -0.6, "rev-vdW-DF2": -0.68, "RPBE": -0.3}, "agreement": "The slab's 3 methods with dispersion agree on the sign, and span 0.22 eV, or 27% of r²SCAN+rVV10's value. RPBE, without dispersion, has the same sign as r²SCAN+rVV10."}], "rate_constants": {"about": "log₁₀ of rates in s⁻¹ over one saddle at one site, by harmonic transition-state theory. Each takes its method's energies, and r²SCAN+rVV10's quantum vibrations of the atoms that the zero-point terms cover, with those under 50 cm⁻¹ raised to that. The spread is that of the methods with dispersion. It isn't the whole error, since tunnelling, other paths, anharmonic motion and the other atoms' entropy are left out. None is given where a barrier is too low for the theory, or from a molecule that the method binds by under 3kT. They haven't been checked against measurements, and aren't rates of growth or etching.", "tables": [{"of": "From the gas over the saddle. It's for a free site and an ideal gas at 1 Torr, and holds while adsorbed molecules mostly desorb again. None is given where they would mostly fill the site.", "rates": [{"celsius": 25, "log10_per_second": {"r²SCAN+rVV10": -15.5, "HSE06-D3(BJ)": -19.7, "rev-vdW-DF2": -15.1, "RPBE": -22.2}, "spread_in_decades": 4.6}, {"celsius": 250, "log10_per_second": {"r²SCAN+rVV10": -7.5, "HSE06-D3(BJ)": -9.8, "rev-vdW-DF2": -7.3, "RPBE": -11.3}, "spread_in_decades": 2.5}, {"celsius": 600, "log10_per_second": {"r²SCAN+rVV10": -3.1, "HSE06-D3(BJ)": -4.5, "rev-vdW-DF2": -3.0, "RPBE": -5.4}, "spread_in_decades": 1.5}]}, {"of": "From the path's start over the saddle. The molecule can desorb instead, so this doesn't rank gases by how readily they react.", "rates": [{"celsius": 25, "log10_per_second": {"r²SCAN+rVV10": -12.1, "HSE06-D3(BJ)": -15.1, "rev-vdW-DF2": -11.2, "RPBE": null}, "spread_in_decades": 3.9}, {"celsius": 250, "log10_per_second": {"r²SCAN+rVV10": -1.6, "HSE06-D3(BJ)": -3.4, "rev-vdW-DF2": -1.1, "RPBE": null}, "spread_in_decades": 2.3}, {"celsius": 600, "log10_per_second": {"r²SCAN+rVV10": 4.0, "HSE06-D3(BJ)": 2.9, "rev-vdW-DF2": 4.3, "RPBE": null}, "spread_in_decades": 1.4}]}, {"of": "Backwards from the path's end over the saddle.", "rates": [{"celsius": 25, "log10_per_second": {"r²SCAN+rVV10": -18.4, "HSE06-D3(BJ)": -18.5, "rev-vdW-DF2": -15.8, "RPBE": -16.4}, "spread_in_decades": 2.7}, {"celsius": 250, "log10_per_second": {"r²SCAN+rVV10": -4.7, "HSE06-D3(BJ)": -4.8, "rev-vdW-DF2": -3.2, "RPBE": -3.6}, "spread_in_decades": 1.6}, {"celsius": 600, "log10_per_second": {"r²SCAN+rVV10": 2.6, "HSE06-D3(BJ)": 2.6, "rev-vdW-DF2": 3.5, "RPBE": 3.3}, "spread_in_decades": 0.9}]}]}, "notes": ["HSE06-D3(BJ)'s values, and any that build on them, are less sure for the surface before the step, the path's start, the saddle and the path's end, where r²SCAN+rVV10's gap is under 0.3 eV, since exact exchange on so few k-points can open a false gap."], "states": {"about": "All of these are r²SCAN+rVV10's, unless a key names another method. An atom's number is its place in the cell, and a bonded neighbour is any atom within about 1.3 times the sum of the covalent radii, which at a saddle can be a mere contact. Energies count from the surface before the step, with any arriving gas far away. An imaginary wavenumber is from DFT's curvature along a direction that the optimiser's model gave, so its size is roughly a lower limit. Stiff vibrations are the harmonic ones above 1300 cm⁻¹, of the atoms around the reacting bonds alone. An atom's moment is that within its Voronoi cell. A slab's gap and edges are those of the whole thin slab at its k-points, surface states and underside included, so they aren't the material's own. Those points omit Γ, so they can overstate even the slab's gap, and serve only to compare states. Where a molecule has no bound empty level, its LUMO is a state of its box. The dipole is the whole cell's, and is positive where its positive end is on top. Bader's charges are left out where their basins were doubtful, and on a slab with covalent bonds between like atoms, where their signs can mislead. Hirshfeld's are on another scale, and are usually several times smaller. ", "in_order": [{"state": "the surface before the step", "is": "a minimum", "lengths_Å": {"Si49–Si48": 2.34}, "stiff_vibrations_per_cm": [2157, 2161], "bonded_neighbours_Å": {"Si48": "Si49 2.34, Si36 2.34, Si56 2.35, Si33 2.37", "Si49": "F80 1.62, Si48 2.34, Si41 2.35, Si52 2.40"}, "hirshfeld_charges_e": {"Si48": -0.01, "Si49": 0.17}, "moments_muB": {"cell": 1.0}, "gap_eV": {"r²SCAN+rVV10": 0.0, "HSE06-D3(BJ)": 0.0}, "dipole_e_Å": -0.07}, {"state": "the arriving gas", "is": "a molecule of HF", "lengths_Å": {"F81–H82": 0.92}, "stiff_vibrations_per_cm": [4055], "bonded_neighbours_Å": {"F81": "H82 0.92", "H82": "F81 0.92"}, "hirshfeld_charges_e": {"F81": -0.22, "H82": 0.22}, "homo_lumo_gap_eV": {"r²SCAN+rVV10": 9.72, "HSE06-D3(BJ)": 10.73}}, {"state": "the path's start", "is": "a minimum", "energy_eV": -0.39, "lengths_Å": {"Si49–F81": 3.5, "Si48–H82": 3.22, "F81–H82": 0.94, "Si49–Si48": 2.33}, "stiff_vibrations_per_cm": [2157, 2173, 3729], "bonded_neighbours_Å": {"Si48": "Si49 2.33, Si36 2.34, Si56 2.35, Si33 2.37", "Si49": "F80 1.65, Si48 2.33, Si41 2.35, Si52 2.39", "F81": "H82 0.94", "H82": "F81 0.94"}, "hirshfeld_charges_e": {"Si48": -0.01, "Si49": 0.16, "F81": -0.19, "H82": 0.15}, "moments_muB": {"cell": 1.0}, "gap_eV": {"r²SCAN+rVV10": 0.0, "HSE06-D3(BJ)": 0.0}, "dipole_e_Å": -0.05}, {"state": "the saddle", "is": "a saddle", "energy_eV": 1.2, "lengths_Å": {"Si49–F81": 1.98, "Si48–H82": 1.71, "F81–H82": 1.27, "Si49–Si48": 2.64}, "angles_deg": {"H82–F81–Si49": 63, "Si48–Si49–F81": 79, "F81–H82–Si48": 175, "Si49–Si48–H82": 42}, "imaginary_wavenumber_per_cm": 888, "stiff_vibrations_per_cm": [1303, 2158, 2165], "bonded_neighbours_Å": {"Si48": "H82 1.71, Si36 2.34, Si56 2.34, Si33 2.39, Si49 2.64", "Si49": "F80 1.61, F81 1.98, H82 1.80, Si41 2.33, Si52 2.46, Si48 2.64", "F81": "H82 1.27, Si49 1.98", "H82": "F81 1.27, Si48 1.71, Si49 1.80"}, "hirshfeld_charges_e": {"Si48": 0.01, "Si49": 0.24, "F81": -0.17, "H82": 0.02}, "moments_muB": {"cell": 1.0}, "gap_eV": {"r²SCAN+rVV10": 0.0, "HSE06-D3(BJ)": 0.0}, "dipole_e_Å": -0.16}, {"state": "the path's end", "is": "a minimum", "energy_eV": -0.76, "lengths_Å": {"Si49–F81": 1.6, "Si48–H82": 1.49, "F81–H82": 2.26, "Si49–Si48": 3.51}, "stiff_vibrations_per_cm": [2125, 2153, 2171], "bonded_neighbours_Å": {"Si48": "H82 1.49, Si36 2.32, Si56 2.34, Si33 2.34", "Si49": "F81 1.60, F80 1.62, Si52 2.38, Si41 2.41", "F81": "Si49 1.60", "H82": "Si48 1.49"}, "hirshfeld_charges_e": {"Si48": 0.05, "Si49": 0.33, "F81": -0.19, "H82": -0.09}, "moments_muB": {"cell": 1.0}, "gap_eV": {"r²SCAN+rVV10": 0.0, "HSE06-D3(BJ)": 0.06}, "dipole_e_Å": -0.13}]}, "structures": {"about": "Positions in Å of the reacting groups and the atoms that hold them, with the vacuum along +z. The minima and saddles are r²SCAN+rVV10's. The slab is periodic in its plane, so two bonded atoms may be printed a cell apart.", "the path's start": "Si33 -0.01 5.44 12.47; Si36 2.71 2.70 12.23; Si41 4.13 6.76 13.71; Si48 1.41 3.98 13.69; Si49 3.23 4.89 14.81; Si52 4.93 3.21 14.89; Si56 0.51 2.20 14.93; F80 2.78 5.35 16.34; F81 0.15 5.51 16.34; H82 1.07 5.49 16.51", "the saddle": "Si33 -0.03 5.42 12.45; Si36 2.75 2.71 12.24; Si41 4.18 6.77 13.67; Si48 1.38 3.94 13.69; Si49 3.32 5.10 15.05; Si52 4.89 3.21 14.88; Si56 0.49 2.16 14.94; F80 3.55 5.21 16.64; F81 1.81 6.33 15.42; H82 1.57 5.30 14.71", "the path's end": "Si33 -0.06 5.44 12.39; Si36 2.71 2.70 12.20; Si41 4.19 6.77 13.87; Si48 1.32 3.96 13.57; Si49 3.96 5.10 15.58; Si52 5.07 3.09 14.95; Si56 0.51 2.23 14.92; F80 5.01 5.60 16.70; F81 2.63 5.04 16.47; H82 2.28 4.88 14.24"}, "notes_on_the_results": {"doubts": ["DFT also followed a path whose top lies 0.21 eV lower. It was passed over for a side reaction or for its product, so there may be an easier way.", "In the surface before the step, the path's start, the saddle and the path's end the slab has no gap over its k-points, as where a carrier spreads through it, so its total moment is only the one that was imposed. "]}, "run_times": ["r²SCAN+rVV10 relaxation in VASP, with the learned potential PET-MAD choosing the steps (80 atoms): 755 s on 16 vCPUs (AMD EPYC).", "r²SCAN+rVV10 single point in VASP, after a rough start in RPBE, 11 runs (80 to 82 atoms): 389 to 536 s each on 32 vCPUs (AMD EPYC, Intel Xeon).", "search for the step's paths with the learned potential PET-MAD and D3(BJ) (82 atoms): 907 s on 16 vCPUs (AMD EPYC).", "starts for a second search with the learned potential PET-MAD and D3(BJ) (82 atoms): 187 s on 8 vCPUs (AMD EPYC).", "searches for saddles and their ends with a learned potential, and not DFT (82 atoms): 22 s on one shared H100.", "single points on a second search's paths with the learned potential PET-MAD and D3(BJ) (82 atoms): 53 s on 4 vCPUs (AMD EPYC).", "r²SCAN+rVV10 relaxation in VASP, with the learned potential PET-MAD choosing the steps, 7 runs (80 to 82 atoms): 390 to 1,400 s each on 32 vCPUs (AMD EPYC, Intel Xeon).", "r²SCAN+rVV10 relaxation of a molecule in VASP, with the learned potential PET-MAD choosing the steps (2 atoms): 112 s on 8 vCPUs (AMD EPYC).", "r²SCAN+rVV10 single point of a molecule in VASP, after a rough start in RPBE (2 atoms): 94 s on 8 vCPUs (AMD EPYC).", "r²SCAN+rVV10 search for saddles and their ends in VASP, with the learned potential PET-MAD choosing the steps (82 atoms): 21,083 s on 32 vCPUs (AMD EPYC).", "search for the lowest product with the learned potential PET-MAD and D3(BJ) (82 atoms): 237 s on 16 vCPUs (AMD EPYC).", "first guesses at the step's saddles with the learned potential PET-MAD and D3(BJ) (82 atoms): 293 s on 16 vCPUs (AMD EPYC).", "relaxations with a learned potential, and not DFT (82 atoms): 35 s on one shared H100.", "checks of the proposed structures with the learned potential PET-MAD and D3(BJ) (82 atoms): 20 s on 8 vCPUs (AMD EPYC).", "rev-vdW-DF2 single point in VASP, after a rough start in RPBE, 5 runs (80 to 82 atoms): 416 to 639 s each on 16 vCPUs (AMD EPYC, Intel Xeon).", "RPBE single point in VASP, after a rough start in RPBE, 5 runs (80 to 82 atoms): 291 to 517 s each on 16 vCPUs (AMD EPYC, Intel Xeon).", "HSE06-D3(BJ) single point in VASP, after a rough start in RPBE, 5 runs (80 to 82 atoms): 925 to 1,292 s each on 32 vCPUs (AMD EPYC).", "rev-vdW-DF2 single point of a molecule in VASP, after a rough start in RPBE (2 atoms): 34 s on 8 vCPUs (AMD EPYC).", "RPBE single point of a molecule in VASP, after a rough start in RPBE (2 atoms): 20 s on 8 vCPUs (AMD EPYC).", "HSE06-D3(BJ) single point of a molecule in VASP, after a rough start in RPBE (2 atoms): 30 s on 8 vCPUs (AMD EPYC).", "r²SCAN+rVV10 force constants by finite differences in VASP, 4 runs (80 to 82 atoms): 5,470 to 15,195 s each on 32 vCPUs (AMD EPYC, Intel Xeon).", "r²SCAN+rVV10 force constants by finite differences in VASP (2 atoms): 263 s on 8 vCPUs (AMD EPYC)."]}